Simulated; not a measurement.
{"formula": "ZrOsAs", "space_group": "P-62m", "property": "relaxed structure and formation energy", "method": {"name": "r²SCAN", "program": "our DFT code", "known_error": "On compounds other than oxides and halides in our tests, it missed measured formation enthalpies by 0.06 eV per atom and volumes by 1.6% on average. Its competing phases and elements may have used one too. Put on one zero, their energies agreed within 0.13 meV per atom in nine of ten, but about one magnetic run in fifty ended in another state."}, "notes": ["A learned potential took the relaxation's first steps, and DFT finished it. No distortion of lower symmetry was looked for, except any that an order of spins or orbitals brings, so the crystal may be unstable against one.", "The values with spin–orbit coupling rest on a further run, with no atom moved. All the others leave it out. In our tests on six compounds, our DFT code and VASP differed by 0.01 eV per atom on average in the coupling's effect on the formation energy.", "The hull is built from a list of measured and predicted phases of these elements, in the same method. Most of those were relaxed by a learned potential and then loosely by DFT, which in a few left the potential's cell as it was.", "In our tests the cohesive energies of 22 transition metals missed by 0.4 eV per atom on average, and a compound carries its elements' errors in proportion.", "The states at the Fermi level are averaged over about 0.1 eV.", "A label such as As1 counts that element's sites, in the structure's order."], "caution": "Some of these results are doubtful; see the notes after them.", "values": {"formation_energy_eV_per_atom": -0.716, "energy_above_hull_meV_per_atom": 171, "cohesive_energy_eV_per_atom": 6.28, "band_gap_eV": 0.0, "states_at_fermi_level_per_eV_per_atom": 0.7, "unenhanced_sommerfeld_coefficient_mJ_per_K2_per_mol_of_atoms": 1.65, "density_g_per_cm3": 11.93, "volume_Å3_per_atom": 16.54, "magnetic_order": "none", "formation_energy_with_spin_orbit_eV_per_atom": -0.704, "band_gap_with_spin_orbit_eV": 0.0, "states_at_fermi_level_with_spin_orbit_per_eV_per_atom": 0.6, "dimensions_of_bonding": 3, "is_polar": false, "nearest_neighbours_Å": {"Os–As": 2.53, "Zr–As": 2.76}, "neighbours": {"Zr": "5 As (1 at 2.76 and 4 at 2.80 Å), 6 Os (2 at 2.97 and 4 at 3.12 Å) and 4 Zr at 3.41 Å", "Os": "4 As (2 at 2.53 and 2 at 2.56 Å), 2 Os at 2.79 Å and 6 Zr (2 at 2.97 and 4 at 3.12 Å) [OsAs₄ tetrahedron, angles 97 to 115°]", "As1": "6 Os at 2.56 Å and 3 Zr at 2.76 Å", "As2": "3 Os at 2.53 Å and 6 Zr at 2.80 Å [AsOs₃Zr₆ tricapped trigonal prism]"}, "lowest_mixture_of_other_formulas": [{"formula": "ZrAs", "space_group": "P6_3/mmc", "share_of_atoms": 0.667, "formation_energy_eV_per_atom": -1.332, "structure_is_from": "the Materials Project"}, {"formula": "Os", "share_of_atoms": 0.333}], "energy_above_that_mixture_meV_per_atom": 171}, "measured": ["Measured: band gap 0 eV (C22 (Fe2P type), a metal, no gap)."], "structure": {"cell": {"a": 6.571, "c": 3.98}, "sites": [["Zr", "3f", 0.4193, 0, 0], ["Os", "3g", 0.7552, 0, 0.5], ["As", "1a", 0, 0, 0], ["As", "2d", "1/3", "2/3", 0.5]], "relaxed_in": "r²SCAN", "before_relaxation": {"source": "a calculated one from the Materials Project", "space_group": "P-62m", "cell": {"a": 6.607, "c": 4.008}, "sites": [["Zr", "3f", 0.4184, 0, 0], ["Os", "3g", 0.7553, 0, 0.5], ["As", "1a", 0, 0, 0], ["As", "2d", "1/3", "2/3", 0.5]]}}, "notes_on_the_results": {"notes": ["Through its 5 As, Zr shares edges with 6 Zr and 6 Os, and corners with 10 Zr (Zr–As–Zr 120 to 139°) and 6 Os. Through its 4 As, Os shares edges with 6 Zr and 2 Os, and corners with 6 Zr and 10 Os (Os–As–Os 102 to 143°).", "The formation energy is relative to ω-Zr (lower in r²SCAN than its usual form), hcp Os and black As (not its usual form).", "Another structure of this formula, one built by analogy with a form of ZrOsP, in space group Pnma, lies 2 meV per atom above the crystal, which counts as a tie, and has nearly the same volume.", "The relaxed crystal is itself among the listed phases, one from the Materials Project, and the Materials Project or the COD lists a sample in its space group.", "No lower state came from starting with parallel or opposed spins."]}, "run_times": {"relaxation_and_ground_state": ["Our DFT code, r²SCAN single point, 11 runs: from 9 s (9 atoms, 243 k-points, light settings) to 48 s (18 atoms, 135 k-points, spin-polarised, light settings) on 4 vCPUs (AMD EPYC), summing to 3.7 min.", "Our DFT code, r²SCAN single point, 3 runs (18 atoms, spin-polarised, light settings): from 27 s to 38 s (both of those: 180 k-points) on 16 vCPUs (AMD EPYC), summing to 94 s.", "Our DFT code, r²SCAN relaxation (9 atoms, 360 k-points, 4 steps): 17 s on 4 vCPUs (AMD EPYC).", "Our DFT code, r²SCAN single point with band energies (9 atoms, 360 k-points, bands at 144 k-points): 29 s on 4 vCPUs (AMD EPYC).", "Our DFT code, r²SCAN single point with density of states (9 atoms, 200 k-points, 1,600-point k-mesh for the density of states): 24 s on 4 vCPUs (AMD EPYC).", "Our DFT code, r²SCAN+SOC single point with density of states (9 atoms, 200 k-points, 1,600-point k-mesh for the density of states): 38 s on 16 vCPUs (AMD EPYC).", "Together these used 55 vCPU-minutes."]}}